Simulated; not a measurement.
{"formula": "Ba2SiO4", "space_group": "Pnma", "property": "an insulator's quasiparticle gap, as photoemission measures it", "method": {"name": "G₀W₀, starting from the crystal as relaxed in r²SCAN", "program": "dft", "settings": {"start": "HSE06"}, "as_run": ["G₀W₀ from HSE06, by the DFT code, on the structure that r²SCAN relaxed in the DFT code, with the screening's full dependence on frequency and without spin–orbit coupling or phonons."], "by_quantity": ["band gap, least direct gap: G₀W₀ from HSE06"], "in_general": "One step of many-body perturbation theory corrects a starting functional's band edges for screened exchange and correlation. Excitons, phonons and spin–orbit coupling, which usually lower absorption edges, are left out. Started from r²SCAN it averaged 0.1 eV above 24 simple solids' measured gaps, and started from HSE06 0.3, scattering by 0.2. From r²SCAN, shallow filled d levels left gaps too narrow, by 1.4 eV in CuCl and 0.5 in ZnO, probably partly because our basis is incomplete. The DFT code calculates the quasiparticle levels. Our own scripts extrapolate them in plane waves and k-points, interpolate the corrections onto the crystal's denser bands, and for heavy atoms may estimate spin–orbit coupling from its effect in r²SCAN."}, "notes": ["G₀W₀ from HSE06, by the DFT code, on the structure that r²SCAN relaxed in the DFT code, with the screening's full dependence on frequency and without spin–orbit coupling or phonons."], "caution": "Some of these results are doubtful; see the notes after them.", "values": {"band_gap_by_G₀W₀_from_HSE06_in_eV": 7.87, "least_direct_gap_by_G₀W₀_from_HSE06_in_eV": 7.87, "excess_of_the_least_direct_gap_over_the_band_gap_by_G₀W₀_from_HSE06_in_eV": 0}, "structure": {"cell": {"a": 7.521, "b": 5.802, "c": 10.257}, "sites": [["Ba", "4c", 0.0086, 0.25, 0.1943], ["Ba", "4c", 0.3389, 0.25, 0.9155], ["Si", "4c", 0.272, 0.25, 0.5794], ["O", "4c", 0.194, 0.25, 0.4291], ["O", "4c", 0.4886, 0.25, 0.584], ["O", "8d", 0.1929, 0.0189, 0.6499]], "relaxed_in": "r²SCAN", "starting_structure": "a calculated one from the Materials Project"}, "notes_on_the_results": {"notes": ["Band gap by G₀W₀: 7.87 eV, direct, at Γ. Other k-points, in another valley or along a flat band, lie so near an edge in energy that whether the gap is direct is too close to tell. Taken at face value, the valence band is 0.02 eV lower at the zone-boundary point k = (0, 0.5, 0.5) than at Γ. Here k is in the reciprocal axes of the conventional cell.", "In HSE06, G₀W₀'s two edge states lie 6.51 eV apart. That is 0.08 eV more than HSE06's gap, so they aren't both HSE06's own band edges. With bare exact exchange in place of HSE06's exchange and correlation they would lie 15.0 eV apart, so screening takes back 7.1 eV. The quasiparticles' weights Z are 0.80 at the top and 0.87 at the bottom.", "Convergence: 16 k-points, with the screening and the empty bands cut off at 100 eV, give an unconverged 7.31 eV. Extrapolating the mesh, from 8 and 16 points, changes that by 0.00 eV. Extrapolating the basis, by runs with harder PAW files and cutoffs of up to 260 eV on a coarser mesh, from r²SCAN, and by a remainder that is fitted to higher cutoffs in small cells, changes it by +0.57 eV. The numerical error is about ±0.11 eV, mostly from the basis.", "Spin–orbit coupling changes r²SCAN's gap by under 0.02 eV."], "on_the_method": {"caveats": ["The numerical error is about ±0.11 eV, mostly from the basis."], "uncertainty_of_the_calculation": {"band gap": "0.11 eV"}}}, "run_times": {"this_calculation": ["G₀W₀@HSE06 quasiparticle energies with their ground state, 2 runs (28 atoms, 1,112 bands, 100 eV screening cutoff): 18 min (8 k-points) and 2.1 h (16 k-points) on 16 vCPUs (AMD EPYC).", "G₀W₀@r²SCAN quasiparticle energies with their ground state (28 atoms, 2 k-points, 1,112 bands, 100 eV screening cutoff): 3.6 min on 4 vCPUs (Intel Xeon).", "G₀W₀@r²SCAN quasiparticle energies with their ground state, 2 runs (28 atoms, 2 k-points): 71 s (1,190 bands, 105 eV screening cutoff) and 7.9 min (2,250 bands, 165 eV screening cutoff) on 16 vCPUs (AMD EPYC).", "G₀W₀@r²SCAN quasiparticle energies with their ground state (28 atoms, 2 k-points, 4,357 bands, 260 eV screening cutoff): 13 min on 60 vCPUs (AMD EPYC).", "r²SCAN single point with band energies (28 atoms, 24 k-points, bands at 2 k-points): 43 s on 4 vCPUs (Intel Xeon).", "r²SCAN+SOC single point with band energies (28 atoms, 24 k-points, with a search for the band edges over many further k-points): 17 min on 16 vCPUs (Intel Xeon).", "Together these used 58 vCPU-hours."]}}